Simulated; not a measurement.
{"formula": "CdS", "space_group": "Fm-3m", "property": "point defect", "of": {"defect": "interstitial H"}, "method": {"name": "r²SCAN supercell at one k-point, searched from several starting structures in PBEsol, corrected for its size, and set against HSE06's band edges", "program": "VASP 6.6.1, with our DFT code for the band edges and the permittivity, and pydefect 0.10.1 for the correction", "known_error": "Hydrogen's levels were 0.07 eV from measured ones on average in eight semiconductors; formation energies were 0.5 eV off for Schottky and Frenkel pairs, nearly all in halides, and a like calculation of neutral oxygen vacancies was 0.8 eV off."}, "notes": ["Charges from +1 to −1 were calculated, in a supercell of 54 atoms whose images lie 11.6 Å apart. There, at one mean-value k-point, away from Γ, VASP relaxed nine defect structures with PBEsol, and then, with r²SCAN, the best at each charge that the defect held. A relaxation stops, often at its first step in the second functional, once it is predicted to gain under 4 meV more in the first or 8 meV in the second, and that gain is counted. One that runs out of steps may have up to 50 meV left. The size correction (after Kumagai and Oba) uses a static permittivity of 29.", "H₂ is taken as no richer than at 1000 K and 1 bar, and all else is at 0 K. Steam and hydrogen's other gaseous compounds are counted only as solids at 0 K, so in a crystal that hydrogen reduces easily the true formation energy is higher.", "Only the nearest neighbours are listed, so longer bonds may be left out.", "The remaining notes are on the crystal's structure and ground state.", "A real form can lie above another if it is made at high pressure or temperature. DFT can also misrank two forms, as r²SCAN puts rutile above anatase, and hcp Co above bcc."], "caution": "Some of these results are doubtful; see the notes after them.", "values": {"host_band_gap_eV": 1.24, "stable_charges": [1, 0], "transition_levels": [{"charges": "+1/0", "above_valence_band_eV": 1.23, "below_conduction_band_eV": 0.0, "kind": "shallow donor"}], "formation_energy_with_fermi_level_at_valence_band_top_eV": {"+1": 0.35, "0": 1.59}, "formation_energy_with_fermi_level_in_mid_gap_eV": 0.97, "growth_for_these_energies": {"favours_the_defect": "most", "chemical_potentials_from_elements_at_0_K_eV": {"H": -0.71}, "in_equilibrium_with": ["H₂ gas at 1000 K and 1 bar"]}}, "structure": {"cell": {"a": 5.453}, "sites": [["Cd", "4a", 0, 0, 0], ["S", "4b", 0.5, 0.5, 0.5]], "relaxed_in": "r²SCAN", "starting_structure": "a calculated one from the Materials Project"}, "ground_state": {"method": "r²SCAN", "program": "our DFT code", "energy_above_hull_meV_per_atom": 80, "magnetic_order": "none"}, "notes_on_the_results": {"notes": ["Aligned by the mean electrostatic potential, HSE06's valence-band top lies 0.37 eV below r²SCAN's, and its conduction-band bottom 0.14 eV above r²SCAN's, whose gap is 0.72 eV with the supercell's settings. Unless it is said below, a deep level stays put while those edges move, so its depth changes by that edge's shift.", "The level (+1/0) is shallow: no deeper state of its electron was found by a search that began in PBEsol, and a hydrogen-like model with a calculated band mass of 0.23 free-electron masses binds it by under 0.01 eV.", "At a charge of +1, it has 1 S at 1.35 Å.", "With the Fermi level at the valence-band top, the formation energy is 4.42 eV at a charge of −1. By these runs that charge is never stable, and in a larger cell the defect may not keep it.", "The remaining notes are on the crystal's structure and ground state.", "The crystal lies 80 meV per atom above another structure of this formula, a measured one (COD 1011054) in space group P6_3mc.", "At its size, the gap in r²SCAN is typically 20 to 40% too narrow, by our tests, and can be under half the real one."]}, "run_times": {"this_property": ["Our DFT code, r²SCAN single point (2 atoms, 6×6×6 k-mesh): 4 s on 4 vCPUs (Intel Xeon Platinum 8259CL).", "Our DFT code, HSE06 single point with band energies (2 atoms, 7×7×7 k-mesh, bands at 3 k-points): 32 s on 16 vCPUs (AMD EPYC).", "Our DFT code, r²SCAN single point with band energies (2 atoms, 432 k-points, bands at 4 k-points): 4 s on 4 vCPUs (AMD EPYC).", "Our DFT code, r²SCAN DFPT Γ-point phonons, permittivity and Born charges with their ground state (2 atoms, 7×7×7 k-mesh, further k-points of its own for the field's response): 11 s on 4 vCPUs (AMD EPYC).", "pydefect, finite-size charge corrections, 9 runs: 2 to 3 s each on 4 vCPUs (AMD EPYC), summing to 20 s.", "Its runs, timed or not, include those on the perfect crystal, and any on an element, but not those behind its hull of competing phases."]}}